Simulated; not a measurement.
{"what": "Modifying a surface, as before an etch: added O, on bare Al(100)", "coverage": "32 O atoms in the cell, which is 25.1 per nm², or 2 for each (1×1) cell of the unreconstructed face", "series": "The coverage changes, through 1, 4, 8, 12, 16, 24 and 32 in the cell.", "method": "Plane-wave PAW DFT in our DFT code, with a smooth cutoff centred on 570 eV, a Γ-centred 3×3 mesh, a dipole correction, and Gaussian smearing of 0.2 eV, extrapolated to zero. Slabs and gases were relaxed in r²SCAN+rVV10. RPBE and rev-vdW-DF2 are single points on the r²SCAN+rVV10 structures and lattice, and of those only rev-vdW-DF2 has dispersion. The cell keeps the untreated lattice, so a modified layer can be strained. Energies have no zero-point, thermal or spin–orbit terms, and none is a barrier. Each slab's energy had a search for lower electronic states, spin-polarised ones included. Each gas is the lowest of a few shapes, in each functional's own lowest spin, which needn't be the measured ground state.", "starting_surface": "Al₈₀, over 127.3 Å². The slab was cut from the bulk crystal, with 5 atomic layers. The lowest 2 are held at the bulk's places.", "search": "Basin hopping with short anneals, on the learned potentials PET-MAD-XS and PET-MAD-S (1.6), which have no spin, tried 27,136 structures, with the added atoms on the surface, in its bonds and beneath it. From the lowest, 200 more were tried on another learned potential. The surface's own atoms could move, but none was added or lost. A structure didn't count if a molecule had come off, if two like added atoms had bonded, if one lay among the held atoms, or if it stood over 6 Å above the starting top. DFT calculated 18 of them and relaxed 1, with PET-MAD-S choosing the optimiser's steps. DFT ranked them without spin, apart from the few that had a search for lower states. The lowest in this cell needn't be the real surface's form, nor one that it can reach.", "known_errors": "This kind's check against measurements passed for structures, and missed for energies and levels. In r²SCAN+rVV10, 25 bond lengths of adatoms on metals, Si and Ge were off by a mean 1.3% (0.03 Å), and the commonest site was right in all 30 layers, though for I on Ni(100) the lowest structure was a rebuilt one, and not the measured overlayer. It overbound H, O, Cl and I on metals by a mean 12% of the bond to the free atom (0.41 eV in 14 cases, against a mark of 8%), and by 28% in the four with a halogen. On those 14, rev-vdW-DF2 erred by 12% and RPBE by 5%. They take the lowest calculated coverage, which can be below the measured one. In r²SCAN+rVV10, eight changes of a work function, ionisation energy or electron affinity were off by a mean 38% (0.51 eV, against a mark of 25%), and 11 of 12 measured signs were right. The largest error was 87% (2.6 eV), for O on diamond, where the search found a rebuilt layer that the real surface needn't have. Against nine measured enthalpies of reactions among main-group gases, the bare electronic energies were off by a mean 2% (0.16 eV) in r²SCAN+rVV10, 8% in RPBE, 5% in rev-vdW-DF2 and 2% in HSE06. Against four of tungsten's fluorides, which also lack spin–orbit coupling, r²SCAN+rVV10 overbound by a mean 7% (0.9 eV). Removal energies haven't been checked against measurements, and aren't etch rates. They can jump by several eV between coverages, with how well the hole heals. Of about 1,600 whose remaining atoms another calculation also reached, a fifth were over 10% lower with the rest in its lowest known form. RPBE's removal energies can be far below the others'. In one test each on Si, TiN and HfO₂, relaxing the slabs in RPBE at its own volume raised them by 1, 5 and 19% (up to 0.65 eV), which closed under a fifth of that difference. A second search, twice as hard and from another seed, ended over 0.05 eV a cell above or below the first in 3 of 78 plain overlayers, and in 33 of 76 rebuilt layers. Those 33 differed by a median 3% of the mean reaction energy (0.04 eV), and four by over 10%. On the same structures and one k-point, VASP differed from our DFT code by a mean 0.7% in both 173 reaction energies (0.01 eV) and 100 removal energies (0.03 eV). Lower structures can still have been missed. A rebuilt layer's shift of levels depends on the structure that its search ended in, which all the methods share. In 76 such layers a second search moved it by a mean 22% (0.24 eV) in r²SCAN+rVV10, and by up to 2 eV, with a change of sign. It moved 78 plain overlayers' shifts by a mean 4%, and seven of those by 0.05 to 0.5 eV.", "lowest_structure_in_r²SCAN+rVV10": "Back bonds broken in the cell: 68. Added atoms that lie beneath a neighbour: 16. Atoms other than H, N, O, S and halogens that lie over 1.2 Å from the starting places that they best match: 24 Al (up to 2.3 Å). With so many moved, another matching of the atoms could give far fewer broken and new bonds. New bonds among the surface's own atoms: 8 Al–Al.", "reaction_energies_eV (negative is downhill)": [{"reaction": "1/2 O₂(g) → O(surface)", "mean_from_the_starting_surface": {"r²SCAN+rVV10": -5.24, "RPBE": -4.38, "rev-vdW-DF2": -5.02}, "methods_on_its_sign": "they agree", "mean_from_24_to_32_in_the_cell": {"r²SCAN+rVV10": -5.49, "RPBE": -4.49, "rev-vdW-DF2": -5.17}}, {"reaction": "O(g) → O(surface)", "mean_from_the_starting_surface": {"r²SCAN+rVV10": -8.07, "RPBE": -7.27, "rev-vdW-DF2": -8.1}, "methods_on_its_sign": "they agree"}, {"reaction": "H₂O(g) → O(surface) + H₂(g)", "mean_from_the_starting_surface": {"r²SCAN+rVV10": -2.76, "RPBE": -2.02, "rev-vdW-DF2": -2.6}, "methods_on_its_sign": "they agree"}], "taking_off_an_atom": {"about": "The energy to take one atom of the surface into the gas, alone or with ligands from within 5 Å. PET-MAD-S ranked up to 12 unlike atoms that have enough within that reach, mostly with only their own and the nearest others, and DFT relaxed what the easiest of those left behind. That had no further search, so each value is an upper bound on its reaction's energy in this cell. A lone atom was taken from a modified site. Bonds and moves are net changes, since a like atom can drop into the hole. Only these products were tried.", "from_this_surface": [{"leaves_as": "Al(g)", "its_unpaired_electrons_in_r²SCAN+rVV10": 1, "energy_eV": {"r²SCAN+rVV10": 4.79, "RPBE": 3.93, "rev-vdW-DF2": 4.31}, "methods_on_the_sign": "they agree", "bonds_cut": {"Al–Al": 2, "Al–O": 4}, "net_bonds_gained_by_the_rest": {"Al–Al": -3, "Al–O": 6}, "atoms_tried": 2, "largest_move_of_the_rest_Å": 1.87}, {"leaves_as": "AlO(g)", "its_unpaired_electrons_in_r²SCAN+rVV10": 1, "energy_eV": {"r²SCAN+rVV10": 8.25, "RPBE": 6.58, "rev-vdW-DF2": 7.48}, "methods_on_the_sign": "they agree", "bonds_cut": {"Al–Al": 2, "Al–O": 5}, "net_bonds_gained_by_the_rest": {"Al–Al": 4, "Al–O": 4}, "its_ligands": "It had 1 of its 1 ligand already.", "atoms_tried": 2, "largest_move_of_the_rest_Å": 1.7}], "from_the_starting_surface": [{"leaves_as": "Al(g)", "its_unpaired_electrons_in_r²SCAN+rVV10": 1, "energy_eV": {"r²SCAN+rVV10": 4.15, "RPBE": 3.53, "rev-vdW-DF2": 3.69}, "methods_on_the_sign": "they agree", "bonds_cut": {"Al–Al": 8}, "atoms_tried": 1, "largest_move_of_the_rest_Å": 0.09}]}, "the_modified_layer": {"about": "All in r²SCAN+rVV10, as means over each group. For the surface's own atoms, two numbers are the values before and after the modification. Bonds are judged by distance. A back bond joins two of the starting surface's atoms, other than H and terminal groups, and counts as broken once it's 25% longer or another atom has gone into it. ICOHP (more negative for a stronger covalent bond, and not a bond energy) and the bond order ICOBI come from our DFT code's own, still provisional projection, and compare only between bonds of the same elements. Bader's charges are left out where their basins are in doubt. Löwdin's depend on the projection, and show only trends.", "added_atoms": [{"atoms": "16 O, bonded to 3 Al, with at least one of those over 0.6 Å above it", "height_over_those_Å": 0.02, "Bader_charge_e": -1.78, "Löwdin_charge_e": -0.83, "O–Al": {"length_Å": 1.797, "range_Å": [1.76, 1.84], "ICOHP_eV": -5.53, "ICOBI": 0.5}}, {"atoms": "16 O, bonded to 3 Al", "height_over_those_Å": 0.46, "Bader_charge_e": -1.72, "Löwdin_charge_e": -0.83, "O–Al": {"length_Å": 1.851, "range_Å": [1.77, 1.89], "ICOHP_eV": -5.58, "ICOBI": 0.53}}], "lowest_and_highest_added_atom_over_the_starting_top_Å": [-0.73, 1.4], "mean_distance_to_the_nearest_like_added_atom_Å": {"O": 2.63}, "the_surface's_atoms": [{"atoms": "8 Al, bonded to 1 O of the added atoms", "rise_Å": -0.21, "Bader_charge_e": [0.01, 0.35], "change_of_Löwdin_charge_e": 0.28, "back_bonds_an_atom": {"before": 12.0, "kept": 10.0, "broken": 2.0}, "kept_back_bonds": {"to": "Al", "length_Å": [2.832, 2.929], "ICOHP_eV": [-1.68, -1.48], "ICOBI": [0.236, 0.197]}}, {"atoms": "8 Al, bonded to 2 O of the added atoms", "rise_Å": 0.2, "Bader_charge_e": [0.01, 0.9], "change_of_Löwdin_charge_e": 0.66, "back_bonds_an_atom": {"before": 12.0, "kept": 6.0, "broken": 6.0}, "kept_back_bonds": {"to": "Al", "length_Å": [2.823, 2.875], "ICOHP_eV": [-1.75, -1.68], "ICOBI": [0.234, 0.204]}}, {"atoms": "8 Al, bonded to 4 O of the added atoms", "rise_Å": 0.63, "Bader_charge_e": [0.0, 2.57], "change_of_Löwdin_charge_e": 1.31, "back_bonds_an_atom": {"before": 8.0, "kept": 5.5, "broken": 2.5, "new": {"Al": 1.0}}, "kept_back_bonds": {"to": "Al", "length_Å": [2.834, 3.13], "ICOHP_eV": [-2.2, -0.38], "ICOBI": [0.339, 0.019]}}, {"atoms": "8 Al, bonded to 5 O of the added atoms", "rise_Å": 1.1, "Bader_charge_e": [0.0, 2.59], "change_of_Löwdin_charge_e": 1.33, "back_bonds_an_atom": {"before": 8.0, "kept": 3.5, "broken": 4.5, "new": {"Al": 1.0}}, "kept_back_bonds": {"to": "Al", "length_Å": [2.82, 3.082], "ICOHP_eV": [-2.58, -0.41], "ICOBI": [0.39, 0.021]}}], "broken_back_bonds_in_the_cell": 68}, "levels_eV": {"work_function_before_and_after": {"r²SCAN+rVV10": [4.42, 3.33], "RPBE": [4.24, 3.23], "rev-vdW-DF2": [4.44, 3.6]}, "its_change": {"r²SCAN+rVV10": -1.09, "RPBE": -1.01, "rev-vdW-DF2": -0.83}}, "other_structures": {"others_that_r²SCAN+rVV10_relaxed_to_within_0.01_to_0.2_eV_a_cell": 0}, "structure": {"about": "Relaxed in r²SCAN+rVV10, in Cartesian Å, and without its 48 deepest atoms.", "cell": [[11.281, 0.0, 0.0], [0.0, 11.281, 0.0], [0.0, 0.0, 27.0]], "added": ["O 9.68 1.42 11.46", "O 1.60 1.42 11.46", "O 7.24 9.88 11.46", "O 4.04 9.88 11.46", "O 4.04 4.24 11.46", "O 1.60 9.88 11.46", "O 9.68 9.88 11.46", "O 9.68 4.24 11.46", "O 4.04 7.06 11.46", "O 9.68 7.06 11.46", "O 1.60 7.06 11.46", "O 1.60 4.24 11.46", "O 7.24 1.42 11.46", "O 7.24 4.24 11.46", "O 7.24 7.06 11.46", "O 4.04 1.42 11.46", "O 11.28 2.83 9.64", "O 11.28 0.01 9.64", "O 5.64 8.47 9.64", "O 5.64 5.65 9.64", "O 11.28 8.47 9.64", "O 11.28 5.65 9.64", "O 5.64 0.01 9.64", "O 5.64 2.83 9.64", "O 8.46 2.83 9.33", "O 8.46 8.47 9.33", "O 8.46 5.65 9.33", "O 2.82 0.01 9.33", "O 2.82 8.47 9.33", "O 2.82 5.65 9.33", "O 8.46 0.01 9.33", "O 2.82 2.83 9.33"], "others": ["Al 8.46 0.01 11.16", "Al 8.46 2.83 11.16", "Al 8.46 5.65 11.16", "Al 8.46 8.47 11.16", "Al 2.82 0.01 11.16", "Al 2.82 2.83 11.16", "Al 2.82 5.65 11.16", "Al 2.82 8.47 11.16", "Al 11.28 1.42 10.69", "Al 11.28 9.88 10.69", "Al 11.28 4.24 10.69", "Al 11.28 7.06 10.69", "Al 5.64 9.88 10.69", "Al 5.64 4.24 10.69", "Al 5.64 7.06 10.69", "Al 5.64 1.42 10.69", "Al 8.46 4.24 8.21", "Al 2.82 9.88 8.21", "Al 2.82 4.24 8.21", "Al 8.46 9.88 8.21", "Al 8.46 1.42 8.21", "Al 8.46 7.06 8.21", "Al 2.82 1.42 8.21", "Al 2.82 7.06 8.21", "Al 0.00 0.00 7.80", "Al 0.00 2.82 7.80", "Al 5.64 8.46 7.80", "Al 0.00 8.46 7.80", "Al 0.00 5.64 7.80", "Al 5.64 0.00 7.80", "Al 5.64 5.64 7.80", "Al 5.64 2.82 7.80"]}, "run_times": ["r²SCAN+rVV10 relaxation of the starting surface in our DFT code, with other functionals' single points (80 atoms): 483 s on 16 vCPUs (AMD EPYC).", "r²SCAN+rVV10 relaxations of a gas in our DFT code, with other functionals' single points, 6 runs (1 to 3 atoms): 29 to 1,029 s each on 8 vCPUs (AMD EPYC).", "relaxations with the treatment undone, on the learned potential PET-MAD-S (1.6): 53 s on 32 vCPUs (AMD EPYC 9755).", "r²SCAN+rVV10 relaxations of the surfaces that products leave behind, in our DFT code, with other functionals' single points, 2 runs (79 to 111 atoms): 446 to 1,073 s each on 32 vCPUs (AMD EPYC, Intel Xeon).", "basin hopping on the learned potentials PET-MAD-XS and PET-MAD-S (1.6), 2 runs (112 atoms): 2,248 to 2,318 s each on 16 vCPUs (AMD EPYC, Intel Xeon).", "random changes to structures, with no calculation: 10 s on 4 vCPUs (Intel Xeon).", "relaxations with a learned potential, and not DFT (112 atoms): 32 s on one shared H100.", "r²SCAN+rVV10 relaxations of a coverage's candidates in our DFT code, with other functionals' single points (112 atoms): 1,200 s on 32 vCPUs (Intel Xeon)."]}